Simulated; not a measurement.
{"formula": "Th(C2O4)2·2H2O", "space_group": "C2/c", "property": "spin–orbit splittings at the band edges", "method": {"name": "r²SCAN with spin–orbit coupling", "program": "dft", "known_error": "In our tests on 11 semiconductors with no atom heavier than tellurium, r²SCAN's split-off energies were typically 5% under the measured ones (in Carrier and Wei, arXiv:cond-mat/0403409), while its gaps are usually too narrow, and its spin splittings have had only one test against measurement (Sakano et al., arXiv:1205.3005)."}, "notes": ["The bands, and so the gap, were made self-consistent with spin–orbit coupling, with no atom moved.", "The crystal has an inversion, which with time reversal keeps every level twofold, so no band's spins are split.", "Coordinates of k are in the reciprocal axes of the conventional cell.", "The remaining notes are on the crystal's structure and ground state.", "The gap in r²SCAN+rVV10 is typically 20 to 30% too narrow, by our tests."], "structure": {"cell": {"a": 9.95, "b": 8.611, "c": 9.644, "beta": 90.98}, "sites": [["Th", "4e", 0, 0.2455, 0.25], ["H", "8f", 0.196, 0.2522, 0.6452], ["H", "8f", 0.2083, 0.1284, 0.768], ["C", "8f", 0.0509, 0.4536, 0.5436], ["C", "8f", 0.0685, 0.0317, 0.9769], ["O", "8f", 0.0839, 0.3223, 0.4988], ["O", "8f", 0.0933, 0.484, 0.1526], ["O", "8f", 0.1074, 0.0145, 0.3598], ["O", "8f", 0.1289, 0.1217, 0.0571], ["O", "8f", 0.2476, 0.2848, 0.278]], "relaxed_in": "r²SCAN+rVV10", "starting_structure": "a measured one from the Crystallography Open Database"}, "values": {"r²SCAN_gap_without_the_coupling_eV": 3.84, "r²SCAN_gap_with_the_coupling_eV": 3.83, "valence_top_at": "Γ", "conduction_bottom_at": "zone-boundary point k = (1, 0, 0)", "valence_spin_splitting_meV": 0, "valence_spin_splitting_coefficient_α_eV_Å": 0, "conduction_spin_splitting_meV": 0, "conduction_spin_splitting_coefficient_α_eV_Å": 0}, "ground_state": {"method": "r²SCAN+rVV10", "program": "dft", "energy_above_hull_meV_per_atom": 68, "magnetic_order": "none"}, "notes_on_the_results": {"notes": ["Without the coupling, neither edge is a threefold level that lies clear of the other bands, so no split-off energy is given."]}, "run_times": {"this_property": ["r²SCAN single point (38 atoms, 24 k-points): 14 s on 4 vCPUs (AMD EPYC).", "r²SCAN single point (38 atoms, 100 k-points): 13 s on 16 vCPUs (AMD EPYC).", "r²SCAN single point with band energies, 3 runs (38 atoms, 24 k-points): from 8 s (bands at 19 k-points) to 16 s (bands at 79 k-points) on 16 vCPUs (AMD EPYC), summing to 33 s.", "r²SCAN+SOC single point with band energies (38 atoms, 24 k-points, with a search for the band edges over many further k-points): 37 s on 16 vCPUs (AMD EPYC).", "Together these used 23 vCPU-minutes."]}}